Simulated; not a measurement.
{"material": "HfO2 with Nb on 12.5% of the cation sites and N on 6.25% of the anion sites, stress-free", "series": ["Fluorite oxides with 4 Nb on cation sites and 4 N on anion sites, in a cell of 32 formula units, stress-free: the host changes", "HfO2 with n Nb on cation sites and n N on anion sites, in a cell of 32 formula units, stress-free: the number n changes", "HfO2 with 4 X on cation sites and 4 N on anion sites, in a cell of 32 formula units, stress-free: the element X changes"], "method": "Plane-wave PAW DFT in our DFT code, with static nuclei, in a neutral periodic cell of 32 formula units, Hf28Nb4O60N4. Structures were searched with the learned potential PET-MAD, which also proposed the steps, and relaxed on r²SCAN+rVV10's forces at the k-point (¼, ¼, ¼). Values in r²SCAN, PBEsol and LDA are each relaxed again in that functional, on its own lattice, and HSE06's are single points on the r²SCAN+rVV10 structures. Energies, gaps and charges are taken on four k-points that include Γ, after a search for lower electronic states, which also tries spin in the main method, and in the others if the gap is narrow. A gap is between the last filled and the first empty level there, a defect's included. The smooth cutoff is centred at 570 eV, or 510 eV in HSE06. The cell's edges are free and its angles held, but for the monoclinic phase's own. The polar phase's long axis is a, its polar and spacer layers alternate along b, and its polar axis is c. Space groups are those of the pure oxides. Each phase was tested for a plateau by relaxing its atoms further, towards 0.001 eV/Å, and then its cell if they moved, and any fall of over 0.5 meV per formula unit was kept. The cations are in one fixed quasi-random arrangement. Coordinations are Hoppe's effective ones, with their weighted bond lengths. PET-MAD tried each compensating vacancy or guest anion on each site in turn, separately in each stress-free phase. The search for the tetragonal phase leans against forms in which Hf and Zr lose their eighth bond, and of two searches for a sevenfold phase, one that keeps it whole is preferred to one that half collapses. Two cells' levels are lined up by the mean electrostatic potential at their O atoms. There is no vibrational, surface or interface energy.", "known_errors": ["The checks against measurements give mean differences, for r²SCAN+rVV10 unless another method is named. Our marks were set beforehand. A value's is in brackets, and changes between compositions or stresses have to be within 50% of their size, with 80% going the right way.", "The polar phase's lattice constants, against measured ones of HfO2 with Ce, Y or Zr and of ZrO2: 0.6% off on 16 values (mark 1%). This met our marks.", "The HSE06 gap, against a film of Hf0.5Zr0.5O2: 6% too high on 1 value (mark 10%). This met our marks.", "The tetragonal phase's energy over the monoclinic's at 0 K, against the heats of that change in hot HfO2 and ZrO2: 28% too high on 2 values (mark 30%); the change is 98% off. This missed our marks.", "Whether the dopants with which one lab found a high remanent polarisation (Y, La, Sr, Ba, Nd, Sm and Er) favour polar over monoclinic HfO2, at 6.25%, more than those with a low one (Al, Ga, In, Mg, Co and Ni): 42 of 42 pairs go the right way. This met our marks. The order within either group wasn't tested.", "Which way HfO2's phases move with more Y, Sr, Ba, Mg or Ce, against experiment: 5 of 6 go the right way. This met our marks. The wrong one is Mg's.", "Other dopants weren't checked, nor the effects of vacancies or strain.", "VASP's r²SCAN+rVV10 differs by 6% on 23 energies (of 36 meV per formula unit on average).", "In undoped crystals, on 33 energies (of 47 meV per formula unit on average), the differences from the RPA are 6% for r²SCAN+rVV10, 33% for r²SCAN, 13% for PBEsol, 35% for LDA and 50% for HSE06.", "A doped cell's stress-free phases are searched twice, the second time harder. So a lower form may remain.", "Another quasi-random arrangement of the dopants changed 84 energies between phases by 24% on average, and 28 meV per formula unit at most."], "energy_over_the_polar_phase_meV_per_formula_unit": {"monoclinic (P2₁/c)": {"r²SCAN+rVV10": -55.7, "r²SCAN": -72.4, "PBEsol": -71.4, "LDA": -61.6, "HSE06": -80.3, "methods_agree_on_the_sign": "yes"}, "antipolar orthorhombic (Pbca)": {"r²SCAN+rVV10": -7.2, "r²SCAN": -2.9, "PBEsol": -2.9, "LDA": -4.5, "HSE06": 0.3, "methods_agree_on_the_sign": "too close to tell"}, "tetragonal (P4₂/nmc)": {"r²SCAN+rVV10": 63.1, "r²SCAN": 59.4, "PBEsol": 62.3, "LDA": 64.7, "HSE06": 54.9, "methods_agree_on_the_sign": "yes"}, "non-polar orthorhombic (Pbcn)": {"r²SCAN+rVV10": 53.6, "r²SCAN": 8.7, "PBEsol": 58.7, "LDA": 119.1, "HSE06": -15.3, "methods_agree_on_the_sign": "no"}}, "lowest_of_these": {"r²SCAN+rVV10": "monoclinic", "r²SCAN": "monoclinic", "PBEsol": "monoclinic", "LDA": "monoclinic", "HSE06": "monoclinic"}, "r²SCAN+rVV10_over_the_polar_phase_in_two_other_quasi_random_arrangements_searched_once_meV_per_formula_unit": [{"monoclinic": -54.1, "antipolar": -20.8, "tetragonal": 65.3, "Pbcn": 52.6}, {"monoclinic": -58.4, "antipolar": -14.4, "tetragonal": 45.5, "Pbcn": 43.7}], "changes": {"from": "HfO2, stress-free", "the monoclinic (P2₁/c) phase's energy over the polar phase's, in meV per formula unit": {"r²SCAN+rVV10": -11.5, "r²SCAN": -10.7, "PBEsol": -10.6, "LDA": -12.0, "HSE06": -11.0, "methods_agree_on_the_sign": "yes"}, "the antipolar orthorhombic (Pbca) phase's energy over the polar phase's, in meV per formula unit": {"r²SCAN+rVV10": 12.6, "r²SCAN": 13.1, "PBEsol": 13.8, "LDA": 14.1, "HSE06": 13.7, "methods_agree_on_the_sign": "yes"}, "the tetragonal (P4₂/nmc) phase's energy over the polar phase's, in meV per formula unit": {"r²SCAN+rVV10": -18.2, "r²SCAN": -23.3, "PBEsol": -13.0, "LDA": -3.6, "HSE06": -22.3, "methods_agree_on_the_sign": "yes"}, "the non-polar orthorhombic (Pbcn) phase's energy over the polar phase's, in meV per formula unit": {"r²SCAN+rVV10": -12.3, "r²SCAN": -11.7, "PBEsol": -3.9, "LDA": -3.9, "HSE06": -11.2, "methods_agree_on_the_sign": "yes"}, "the polar phase's gap, in eV": {"r²SCAN+rVV10": -1.99, "r²SCAN": -1.98, "PBEsol": -1.75, "LDA": -1.73, "HSE06": -2.25, "methods_agree_on_the_sign": "yes"}, "the polar phase's last filled and first empty levels, in eV": {"HSE06": [0.78, -1.48]}}, "phases": {"polar orthorhombic (Pca2₁)": {"search": "PET-MAD relaxed 251 starts, of which 251 kept this phase, and r²SCAN+rVV10 refined 18.", "r²SCAN+rVV10": {"a_b_c_A": [5.224, 5.001, 5.038], "volume_per_cation_site_A3": 32.9, "by_element": {"Nb": {"coordination": 6.5, "bond_A": 2.07, "bader_charge_e": 2.76}, "Hf": {"coordination": 6.8, "bond_A": 2.132, "bader_charge_e": 2.72}, "O": {"coordination": 3.4, "bond_A": 2.124, "bader_charge_e": -1.35}, "N": {"coordination": 3.7, "bond_A": 2.092, "bader_charge_e": -1.56}}, "mean_anion_shifts_from_fluorite_A": {"tetragonal_along_a": 0.356, "polar_along_c": 0.287, "antipolar_along_c": 0.283}, "rms_shift_from_the_pure_phase_A": 0.06}, "r²SCAN": {"a_b_c_A": [5.241, 5.012, 5.054]}, "PBEsol": {"a_b_c_A": [5.219, 4.999, 5.035]}, "LDA": {"a_b_c_A": [5.173, 4.96, 4.991]}, "gap_eV": {"r²SCAN+rVV10": 2.99, "r²SCAN": 3.0, "PBEsol": 2.63, "LDA": 2.64, "HSE06": 3.89}, "lowest_sites_found": [{"what": "N", "bonded_sites": ["Hf", "Hf", "Hf", "Nb"], "nearest_dopant_A": 2.1}, {"what": "N", "bonded_sites": ["Hf", "Hf", "Nb", "Nb"], "nearest_dopant_A": 2.1}, {"what": "N", "bonded_sites": ["Hf", "Hf", "Nb", "Nb"], "nearest_dopant_A": 2.1}, {"what": "N", "bonded_sites": ["Hf", "Hf", "Nb", "Nb"], "nearest_dopant_A": 2.2}]}, "monoclinic (P2₁/c)": {"search": "PET-MAD relaxed 251 starts, of which 251 kept this phase, and r²SCAN+rVV10 refined 18.", "r²SCAN+rVV10": {"a_b_c_A": [5.264, 5.076, 5.161], "angles_deg": [90.0, 90.0, 99.4], "volume_per_cation_site_A3": 34.02, "by_element": {"Nb": {"coordination": 6.5, "bond_A": 2.069, "bader_charge_e": 2.76}, "Hf": {"coordination": 6.7, "bond_A": 2.126, "bader_charge_e": 2.71}, "O": {"coordination": 3.4, "bond_A": 2.12, "bader_charge_e": -1.34}, "N": {"coordination": 3.7, "bond_A": 2.108, "bader_charge_e": -1.59}}}, "r²SCAN": {"a_b_c_A": [5.291, 5.097, 5.161], "angles_deg": [90.0, 90.0, 99.5]}, "PBEsol": {"a_b_c_A": [5.267, 5.079, 5.155], "angles_deg": [90.0, 90.0, 99.7]}, "LDA": {"a_b_c_A": [5.217, 5.035, 5.12], "angles_deg": [90.0, 90.0, 99.7]}, "gap_eV": {"r²SCAN+rVV10": 3.16, "r²SCAN": 3.16, "PBEsol": 2.78, "LDA": 2.78, "HSE06": 4.1}, "last_filled_and_first_empty_levels'_shifts_from_the_polar_phase_eV": {"HSE06": [-0.18, 0.03]}, "lowest_sites_found": [{"what": "N", "bonded_sites": ["Hf", "Hf", "Hf", "Nb"], "nearest_dopant_A": 2.1}, {"what": "N", "bonded_sites": ["Hf", "Hf", "Nb", "Nb"], "nearest_dopant_A": 2.1}, {"what": "N", "bonded_sites": ["Hf", "Hf", "Nb", "Nb"], "nearest_dopant_A": 2.1}, {"what": "N", "bonded_sites": ["Hf", "Hf", "Nb", "Nb"], "nearest_dopant_A": 2.2}]}, "antipolar orthorhombic (Pbca)": {"search": "PET-MAD relaxed 251 starts, of which 251 kept this phase, and r²SCAN+rVV10 refined 18.", "r²SCAN+rVV10": {"a_b_c_A": [5.211, 4.974, 5.041], "volume_per_cation_site_A3": 32.66, "by_element": {"Nb": {"coordination": 6.4, "bond_A": 2.071, "bader_charge_e": 2.75}, "Hf": {"coordination": 6.8, "bond_A": 2.134, "bader_charge_e": 2.72}, "O": {"coordination": 3.4, "bond_A": 2.128, "bader_charge_e": -1.35}, "N": {"coordination": 3.3, "bond_A": 2.056, "bader_charge_e": -1.54}}}, "r²SCAN": {"a_b_c_A": [5.22, 4.989, 5.055]}, "PBEsol": {"a_b_c_A": [5.208, 4.972, 5.037]}, "LDA": {"a_b_c_A": [5.168, 4.931, 4.993]}, "gap_eV": {"r²SCAN+rVV10": 2.81, "r²SCAN": 2.82, "PBEsol": 2.46, "LDA": 2.45, "HSE06": 3.71}, "last_filled_and_first_empty_levels'_shifts_from_the_polar_phase_eV": {"HSE06": [0.07, -0.11]}, "lowest_sites_found": [{"what": "N", "bonded_sites": ["Hf", "Hf", "Nb", "Nb"], "nearest_dopant_A": 2.2}, {"what": "N", "bonded_sites": ["Hf", "Hf", "Nb", "Nb"], "nearest_dopant_A": 2.2}, {"what": "N", "bonded_sites": ["Hf", "Hf", "Nb", "Nb"], "nearest_dopant_A": 2.2}, {"what": "N", "bonded_sites": ["Hf", "Hf", "Nb"], "nearest_dopant_A": 2.0}]}, "tetragonal (P4₂/nmc)": {"search": "PET-MAD relaxed 339 starts, of which 283 kept this phase, and r²SCAN+rVV10 refined 18.", "r²SCAN+rVV10": {"a_b_c_A": [5.198, 5.048, 5.047], "volume_per_cation_site_A3": 33.11, "by_element": {"Nb": {"coordination": 4.6, "bond_A": 1.963, "bader_charge_e": 2.72}, "Hf": {"coordination": 6.6, "bond_A": 2.136, "bader_charge_e": 2.73}, "O": {"coordination": 3.2, "bond_A": 2.12, "bader_charge_e": -1.35}, "N": {"coordination": 2.6, "bond_A": 2.015, "bader_charge_e": -1.57}}, "rms_shift_from_the_pure_phase_A": 0.21, "share_of_Hf_and_Zr_with_eight_bonds_of_those_that_vacancies_allow": 0.71}, "r²SCAN": {"a_b_c_A": [5.228, 5.066, 5.057]}, "PBEsol": {"a_b_c_A": [5.189, 5.052, 5.043]}, "LDA": {"a_b_c_A": [5.124, 5.005, 5.005]}, "gap_eV": {"r²SCAN+rVV10": 3.45, "r²SCAN": 3.44, "PBEsol": 3.08, "LDA": 3.09, "HSE06": 4.41}, "last_filled_and_first_empty_levels'_shifts_from_the_polar_phase_eV": {"HSE06": [-0.21, 0.31]}, "lowest_sites_found": [{"what": "N", "bonded_sites": ["Hf", "Hf", "Hf", "Nb"], "nearest_dopant_A": 2.1}, {"what": "N", "bonded_sites": ["Hf", "Hf", "Hf", "Nb"], "nearest_dopant_A": 2.1}, {"what": "N", "bonded_sites": ["Hf", "Hf", "Nb", "Nb"], "nearest_dopant_A": 2.1}, {"what": "N", "bonded_sites": ["Hf", "Hf", "Hf", "Nb"], "nearest_dopant_A": 2.1}]}, "non-polar orthorhombic (Pbcn)": {"search": "PET-MAD relaxed 251 starts, of which 251 kept this phase, and r²SCAN+rVV10 refined 18.", "r²SCAN+rVV10": {"a_b_c_A": [5.713, 4.89, 5.183], "volume_per_cation_site_A3": 36.2, "by_element": {"Nb": {"coordination": 5.2, "bond_A": 1.991, "bader_charge_e": 2.74}, "Hf": {"coordination": 5.8, "bond_A": 2.082, "bader_charge_e": 2.73}, "O": {"coordination": 2.9, "bond_A": 2.076, "bader_charge_e": -1.36}, "N": {"coordination": 2.4, "bond_A": 1.971, "bader_charge_e": -1.53}}}, "r²SCAN": {"a_b_c_A": [5.741, 4.892, 5.201]}, "PBEsol": {"a_b_c_A": [5.716, 4.891, 5.178]}, "LDA": {"a_b_c_A": [5.644, 4.87, 5.127]}, "gap_eV": {"r²SCAN+rVV10": 3.51, "r²SCAN": 3.49, "PBEsol": 3.12, "LDA": 3.17, "HSE06": 4.44}, "last_filled_and_first_empty_levels'_shifts_from_the_polar_phase_eV": {"HSE06": [-0.15, 0.4]}, "lowest_sites_found": [{"what": "N", "bonded_sites": ["Hf", "Hf", "Nb"], "nearest_dopant_A": 2.0}, {"what": "N", "bonded_sites": ["Hf", "Nb", "Nb"], "nearest_dopant_A": 2.0}, {"what": "N", "bonded_sites": ["Hf", "Hf", "Nb"], "nearest_dopant_A": 2.0}, {"what": "N", "bonded_sites": ["Hf", "Hf", "Nb"], "nearest_dopant_A": 2.0}]}}, "r²SCAN+rVV10_structure_of_the_polar_phase": {"cell_A": [[10.448, 0.0, 0.0], [0.0, 10.001, 0.0], [0.0, 0.0, 10.077]], "fractional_positions": {"Nb": "0.0201 0.0146 0.9955; 0.2397 0.5140 0.2532; 0.5108 0.5205 0.5014; 0.4851 0.7311 0.7400", "Hf": "0.0164 0.0086 0.5000; 0.9852 0.2421 0.2515; 0.9840 0.2393 0.7508; 0.0174 0.5078 0.0024; 0.0148 0.5079 0.4993; 0.9847 0.7442 0.2508; 0.9844 0.7405 0.7485; 0.2353 0.0083 0.2516; 0.2325 0.0087 0.7519; 0.2640 0.2388 0.9979; 0.2662 0.2428 0.5029; 0.2328 0.5080 0.7492; 0.2697 0.7407 0.9962; 0.2674 0.7364 0.4995; 0.5153 0.0071 0.0014; 0.5143 0.0072 0.5003; 0.4866 0.2437 0.2544; 0.4835 0.2401 0.7503; 0.5166 0.5073 0.9978; 0.4812 0.7391 0.2477; 0.7337 0.0081 0.2514; 0.7331 0.0069 0.7513; 0.7657 0.2424 0.9997; 0.7642 0.2428 0.5023; 0.7338 0.5078 0.2508; 0.7312 0.5106 0.7473; 0.7664 0.7430 0.0013; 0.7637 0.7393 0.5011", "O": "0.1349 0.1459 0.1290; 0.1169 0.1453 0.3766; 0.1330 0.1446 0.6251; 0.0661 0.4138 0.1858; 0.1843 0.4106 0.4278; 0.0659 0.4093 0.6791; 0.1849 0.4122 0.9342; 0.1408 0.6428 0.1298; 0.1161 0.6423 0.3741; 0.1303 0.6447 0.6250; 0.1168 0.6463 0.8771; 0.0672 0.9124 0.1744; 0.1832 0.9088 0.4273; 0.0691 0.9076 0.6774; 0.1818 0.9087 0.9340; 0.3847 0.1124 0.1277; 0.3667 0.1091 0.3769; 0.3821 0.1020 0.6266; 0.3676 0.1014 0.8774; 0.3130 0.3491 0.1909; 0.4393 0.3421 0.4433; 0.3124 0.3342 0.6876; 0.4331 0.3377 0.9331; 0.3818 0.6032 0.1205; 0.3700 0.6042 0.8717; 0.3187 0.8427 0.1746; 0.4311 0.8411 0.4265; 0.3199 0.8349 0.6849; 0.4367 0.8364 0.9278; 0.6356 0.1457 0.1274; 0.6156 0.1450 0.3769; 0.6321 0.1397 0.6263; 0.6161 0.1450 0.8767; 0.5655 0.4110 0.1801; 0.6823 0.4125 0.4313; 0.5652 0.4069 0.6786; 0.6833 0.4121 0.9308; 0.6341 0.6450 0.1238; 0.6146 0.6443 0.3735; 0.6135 0.6474 0.8736; 0.5659 0.9116 0.1826; 0.6830 0.9106 0.4323; 0.5622 0.9038 0.6838; 0.6848 0.9119 0.9334; 0.8897 0.1044 0.1210; 0.8659 0.1061 0.3742; 0.8826 0.1032 0.6257; 0.8645 0.1045 0.8765; 0.8165 0.3388 0.1815; 0.9328 0.3384 0.4323; 0.8138 0.3383 0.6819; 0.9321 0.3429 0.9310; 0.8861 0.6079 0.1255; 0.8660 0.6051 0.3747; 0.8829 0.6041 0.6248; 0.8660 0.6110 0.8756; 0.8164 0.8398 0.1818; 0.9344 0.8397 0.4295; 0.8167 0.8392 0.6819; 0.9373 0.8509 0.9306", "N": "0.1119 0.1389 0.8813; 0.3657 0.5964 0.3702; 0.3854 0.6014 0.6244; 0.6255 0.6456 0.6236"}}, "run_times": ["one phase's search with PET-MAD, and its r²SCAN+rVV10 relaxations in our DFT code, 20 runs (96 atoms): 661 to 5,203 s each on 8 vCPUs (AMD EPYC, Intel Xeon).", "tighter r²SCAN+rVV10 relaxations of the phases in our DFT code, 15 runs (96 atoms): 59 to 179 s each on 8 vCPUs (AMD EPYC, Intel Xeon).", "r²SCAN+rVV10 single points in our DFT code, with a search for lower electronic states and Bader charges (96 atoms): 3,938 s on 8 vCPUs (Intel Xeon).", "the phases, bands and saddle relaxed again in r²SCAN, in our DFT code, with steps from PET-MAD (96 atoms): 7,000 s on 8 vCPUs (Intel Xeon).", "tighter r²SCAN relaxations of the phases in our DFT code (96 atoms): 350 s on 8 vCPUs (Intel Xeon).", "r²SCAN single points in our DFT code, with a search for lower electronic states (96 atoms): 994 s on 8 vCPUs (Intel Xeon).", "the phases, bands and saddle relaxed again in PBEsol, in our DFT code, with steps from PET-MAD (96 atoms): 1,340 s on 8 vCPUs (AMD EPYC).", "tighter PBEsol relaxations of the phases in our DFT code (96 atoms): 271 s on 8 vCPUs (AMD EPYC).", "PBEsol single points in our DFT code, with a search for lower electronic states (96 atoms): 359 s on 8 vCPUs (Intel Xeon).", "the phases, bands and saddle relaxed again in LDA, in our DFT code, with steps from PET-MAD (96 atoms): 4,083 s on 8 vCPUs (Intel Xeon).", "tighter LDA relaxations of the phases in our DFT code (96 atoms): 227 s on 8 vCPUs (Intel Xeon).", "LDA single points in our DFT code, with a search for lower electronic states (96 atoms): 264 s on 8 vCPUs (Intel Xeon).", "HSE06 single points in our DFT code, with a search for lower electronic states (96 atoms): 3,461 s on 16 vCPUs (Intel Xeon).", "r²SCAN+rVV10 single points in our DFT code, with a search for lower electronic states, 2 runs (96 atoms): 171 to 641 s each on 8 vCPUs (AMD EPYC, Intel Xeon).", "r²SCAN+rVV10 single points in our DFT code, with a search for lower electronic states (96 atoms): 268 s on 16 vCPUs (AMD EPYC 9755).", "HSE06 single points in our DFT code, with a search for lower electronic states (96 atoms): 90 s on one H100."]}